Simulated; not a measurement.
{"formula": "CdCr2O4", "space_group": "Fd-3m", "property": "the optical frequencies, with the atoms that move in each", "method": {"name": "lattice dynamics at Γ, starting from the crystal as relaxed in r²SCAN+U (U = 1 eV on Cr)", "program": "our DFT code", "run_in": "r²SCAN+U", "as_run": ["Our DFT code calculated the vibrations at Γ from displacements in r²SCAN+U, for the relaxed crystal, in its magnetic order."], "in_general": "The harmonic frequencies at the zone centre of the primitive cell are calculated in the ground state's own method and magnetic order, for a metal or an insulator. They leave out the longitudinal shift, anharmonicity and the rest of the zone, so they can't show that a crystal is stable. Against 15 or more crystals' measurements, r²SCAN's and HSE06's highest frequency was typically 2 or 3% off, more if soft. Our DFT code gives the force constants, or VASP the forces on displaced atoms, from which our own scripts take them. The scripts impose the crystal's symmetry and the acoustic sum rule, and find the modes."}, "notes": ["Our DFT code calculated the vibrations at Γ from displacements in r²SCAN+U, for the relaxed crystal, in its magnetic order."], "values": {"lowest_optical_vibration_at_Γ_in_cm⁻¹": 132, "highest_vibration_at_Γ_without_the_longitudinal_shift_in_cm⁻¹": 692}, "structure": {"origin_choice": 2, "cell": {"a": 8.624}, "sites": [["Cd", "8a", 0.125, 0.125, 0.125], ["Cr", "16d", 0.5, 0.5, 0.5], ["O", "32e", 0.2685, 0.2685, 0.2685]], "relaxed_in": "r²SCAN+U (U = 1 eV on Cr)", "starting_structure": "a measured one from the Crystallography Open Database"}, "notes_on_the_results": {"notes": ["Optical vibrations at Γ in cm⁻¹, each with the element that has the largest share of its kinetic energy: 132 (×3, 97% Cd), 154 (×3, 53% Cd), 200 (×3, 75% Cr), 316 (×2, 100% Cr), 372 (×3, 86% Cr), 399 (×3, 100% O), 419 (×3, 75% O), 443 (×2, 100% O), 456 (×3, 67% O), 463 (×2, 100% O), 472 (99% Cr), 490 (×3, 98% O), 594 (×3, 99% O), 597 (×3, 85% O), 665 (99% O), 692 (100% O). In a polar crystal these are the transverse frequencies.", "Each element's frequency in cm⁻¹, if one of its atoms moved in every primitive cell, all in step, with the other atoms held, as a root mean square over sites and directions: Cd 160, Cr 339 and O 490. The root mean square of all the frequencies at Γ, with the three acoustic ones as zero, is 417 cm⁻¹."]}, "run_times": {"this_calculation": ["Our DFT code, r²SCAN+U finite-difference Γ-point phonons with their ground state (14 atoms, 5×5×5 k-mesh, spin-polarised): 42 s on 16 vCPUs (AMD EPYC)."]}}